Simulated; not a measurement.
{"material": "amorphous SiO₂/largely crystalline HfO₂ with an oxide layer of Pm, at 3.6×10¹⁴ cations/cm²", "family": "thinner and thicker dipole layers between amorphous silica and largely crystalline hafnia", "design": {"dopant": "Pm", "codopant": null, "share": 50, "cations": 4}, "added_cations_1e14_per_cm2": {"Pm": 3.63}, "method": "Learned potentials made this structure. NEP89 quenched the two films, and PET-MAD relaxed them, and then, with every mass set to 25 u, melted the middle of the stack at 5000 K, held it at 3200 K for 4.5 ps, cooled it to 1400 K in 9 ps and then to 100 K, and relaxed it. r²SCAN in our DFT code at 500 eV (PAW, Γ point, dipole correction) then relaxed it for up to 12 steps, towards 0.12 eV/Å. Atoms tagged 0 stayed where the potentials put them, and those tagged 2 moved as one body. The undoped stacks' and crystalline oxides' values were calculated beforehand in our DFT code, with the same PAW files. A threshold shift is the vacuum step of a blank, which is the same stack with a layer of HfO₂, less this stack's. The learned potential is poor for open 4f shells, so it melted La in place of Pm, and only the DFT relaxation tells the two apart. There Pm is trivalent, with its 4f electrons held in the core, so their levels are left out of the gap. The blank's layer has as many cations as this one. What HSE06 adds to the blank is taken from a blank with eight. No cell was tested for whether bonds still join the silica to the hafnia.", "check_against_measurements": "At this dose the method failed its check. With La, Al and Y, mean shifts from the blank were 0.165 V off, where predicting no shift gives 0.166, though the three came out in the measured order. From the stack with no layer, which wasn't the check's zero, they were 0.05 V off. The measured values were interpolated or scaled from other doses, and the other elements and quantities are unchecked at this one. No measured shift was compared for Pm.", "limits": "There is no silicon channel, gate metal or fixed charge, and the layer was put at the interface by hand. The potentials have no explicit long-range electrostatics. PET-MAD's energies favour large dipoles more than r²SCAN's do, so it probably exaggerates differences between layers. The slab's free faces can set its gap. The melt's height is fixed by an assumed volume for each oxide, which the added thickness mostly repeats.", "note": "This is one small glass. Its step scatters from glass to glass by 0.6 to 1.2 V, depending on the layer, so only the mean of many is a prediction. A state's shares are as our DFT code divides it among the atoms, and another division would give other shares.", "caution": "Some of these results are doubtful; see the notes after them.", "zero_of_the_shifts": "The blank only adds HfO₂ to HfO₂, which should shift nothing, yet its vacuum step lies 0.21 ± 0.05 V from that of the stack with no layer, for an unknown cause. So the zero of these shifts is unsure by about that much, and those from the blank were mostly more negative than the measured ones.", "threshold_shift_of_all_cells_V": {"mean": -0.421, "standard_error": 0.082, "cells": 128, "mean_from_the_stack_with_no_layer": -0.207}, "r2SCAN": {"vacuum_step_hafnia_less_silica_eV": -1.386, "slab_gap_eV": 4.534, "highest_filled_state_shares": {"O": 0.95, "Si": 0.03, "Hf": 0.0, "Pm": 0.01}, "lowest_empty_state_shares": {"O": 0.43, "Si": 0.01, "Hf": 0.44, "Pm": 0.12}, "threshold_shift_V": -0.985, "largest_force_left_eV_per_angstrom": 0.102, "dopants": {"Pm": {"effective_coordination_number": 5.08, "oxygen_bond_angstrom": 2.355, "share_of_its_oxygens_on_Si": 0.32, "share_of_its_oxygens_on_Hf": 0.84}}, "Si_O_Si_bridges": 42, "oxygens_on_one_Si": 12, "O_O_bonds": 0}, "structure_from_the_learned_potentials": {"cell_angstrom": [10.5, 10.5, 28.0], "elements": "O O Si O Si Si Si O O O O Si O O O O O O O Si O Si O Si O Si Si O O Si O Si O O O O O Si O O Si O Si Si O O Si O O O O Si Si O O O Si O Si O O O O O O O O Si O Si Si O O O O O Hf O O Hf Hf Hf O O Hf O O O O O Hf O O Hf Hf Hf Hf O O O O O Hf O Hf O O O Hf O O O O O O O Hf Hf Hf Hf Hf O Hf Hf O O O O O O Hf O O Hf O O O Hf O O Hf O O O O Pm Pm O O Pm Pm O O O", "tags": "1010111001001001011010101001001001000011101110100000010011100111011000101121211111112112222112121211112112212112222211111121211111112111122111111111111111", "positions_angstrom": [[3.377, 1.318, 9.909], [4.858, 1.587, 7.498], [5.088, 6.943, 9.366], [4.294, 5.002, 6.576], [1.848, 5.647, 12.884], [3.582, 2.02, 11.426], [1.591, 8.755, 13.22], [9.667, 4.363, 5.981], [8.791, 8.791, 8.124], [2.143, 2.124, 12.111], [9.619, 6.216, 7.644], [8.195, 3.984, 6.601], [4.718, 6.033, 10.684], [8.882, 0.385, 5.029], [7.023, 5.058, 6.245], [10.484, 2.926, 9.678], [2.601, 3.229, 5.765], [3.399, 1.252, 18.221], [7.997, 2.661, 10.541], [2.325, 1.642, 5.866], [2.165, 6.255, 16.603], [7.65, 1.052, 5.875], [4.396, 1.102, 12.516], [9.894, 7.629, 8.38], [7.17, 1.849, 12.716], [5.708, 5.776, 6.833], [1.197, 8.036, 6.105], [1.032, 5.607, 11.477], [0.794, 8.129, 7.702], [0.125, 5.529, 6.55], [4.897, 9.105, 11.91], [8.999, 10.402, 8.13], [2.305, 1.253, 7.469], [7.502, 8.608, 11.908], [0.942, 1.291, 5.123], [7.701, 0.554, 7.427], [5.988, 5.991, 8.421], [3.509, 1.893, 8.375], [6.67, 0.236, 10.713], [5.944, 8.253, 9.777], [4.441, 10.066, 13.104], [0.524, 9.231, 5.252], [6.295, 9.177, 11.054], [7.104, 3.428, 13.294], [9.563, 7.019, 12.44], [8.339, 3.732, 8.198], [4.677, 4.812, 11.773], [3.242, 3.494, 8.385], [4.696, 9.592, 6.941], [5.389, 7.23, 6.171], [7.774, 2.646, 5.822], [4.857, 0.524, 6.24], [4.173, 8.086, 6.849], [9.1, 5.041, 10.493], [3.883, 7.493, 8.343], [3.593, 0.827, 5.256], [9.038, 3.609, 9.682], [0.333, 9.015, 14.259], [10.038, 6.219, 11.121], [1.544, 5.079, 7.21], [6.196, 0.616, 5.342], [9.181, 0.497, 11.954], [4.4, 3.366, 11.086], [10.116, 7.376, 9.952], [0.556, 6.672, 5.484], [9.152, 0.425, 9.601], [0.202, 1.769, 14.364], [10.387, 0.167, 5.609], [2.803, 8.039, 5.988], [2.924, 4.26, 6.98], [7.881, 1.21, 11.25], [10.269, 0.291, 7.22], [4.967, 2.863, 19.657], [8.452, 1.094, 20.189], [6.039, 4.601, 21.147], [2.503, 2.822, 20.256], [1.764, 6.347, 22.124], [2.526, 6.417, 20.212], [8.584, 3.997, 13.597], [1.459, 6.728, 18.331], [10.166, 3.663, 14.93], [5.175, 2.568, 17.527], [1.173, 3.139, 16.394], [8.463, 8.119, 20.142], [9.45, 1.099, 21.902], [9.724, 2.95, 18.28], [0.587, 1.042, 18.72], [6.038, 1.101, 21.154], [8.236, 2.848, 22.248], [3.094, 8.099, 22.085], [6.927, 6.353, 20.529], [5.422, 10.109, 14.378], [4.946, 6.754, 15.996], [1.765, 9.845, 22.127], [4.013, 8.116, 20.239], [6.928, 2.85, 20.529], [1.321, 2.961, 18.4], [8.234, 6.343, 22.244], [7.631, 6.298, 18.553], [3.408, 5.091, 12.767], [10.002, 6.66, 17.558], [1.087, 4.727, 13.994], [9.451, 4.599, 21.889], [3.224, 8.313, 18.271], [6.983, 1.001, 14.867], [3.09, 1.097, 22.075], [0.013, 2.841, 21.185], [7.089, 2.395, 18.468], [6.928, 9.851, 20.532], [8.407, 4.496, 20.163], [0.593, 8.535, 18.682], [8.233, 9.845, 22.255], [0.012, 6.346, 21.188], [0.012, 9.845, 21.197], [6.037, 8.101, 21.156], [0.725, 4.594, 22.962], [4.011, 4.65, 20.233], [4.01, 1.072, 20.269], [9.27, 9.035, 12.673], [9.221, 4.909, 18.276], [3.802, 5.164, 16.531], [8.428, 10.016, 14.319], [9.45, 8.099, 21.897], [10.126, 0.102, 15.396], [3.092, 4.601, 22.074], [4.984, 6.38, 19.666], [0.674, 4.865, 18.9], [2.571, 9.938, 20.247], [9.592, 9.945, 17.197], [1.616, 0.06, 16.189], [8.816, 8.237, 18.082], [5.018, 9.838, 19.606], [0.724, 1.099, 22.971], [8.795, 1.179, 18.158], [6.476, 2.982, 14.732], [2.901, 9.706, 13.572], [8.606, 1.498, 16.036], [1.764, 2.846, 22.122], [0.723, 8.093, 22.969], [7.423, 9.865, 18.549], [1.788, 10.062, 18.176], [7.443, 8.035, 16.563], [5.714, 4.48, 17.21], [3.236, 4.379, 18.322], [5.843, 0.92, 16.536], [5.401, 8.991, 16.984], [7.036, 5.848, 15.857], [3.917, 3.229, 15.888], [8.962, 4.539, 16.291], [0.68, 0.986, 10.519], [2.525, 1.829, 14.795], [6.093, 4.553, 12.602], [2.053, 7.217, 13.3], [0.828, 9.286, 11.886]]}, "structure_after_r2SCAN": {"cell_angstrom": [10.5, 10.5, 28.0], "elements": "O O Si O Si Si Si O O O O Si O O O O O O O Si O Si O Si O Si Si O O Si O Si O O O O O Si O O Si O Si Si O O Si O O O O Si Si O O O Si O Si O O O O O O O O Si O Si Si O O O O O Hf O O Hf Hf Hf O O Hf O O O O O Hf O O Hf Hf Hf Hf O O O O O Hf O Hf O O O Hf O O O O O O O Hf Hf Hf Hf Hf O Hf Hf O O O O O O Hf O O Hf O O O Hf O O Hf O O O O Pm Pm O O Pm Pm O O O", "tags": "1010111001001001011010101001001001000011101110100000010011100111011000101121211111112112222112121211112112212112222211111121211111112111122111111111111111", "positions_angstrom": [[3.322, 1.371, 9.929], [4.858, 1.587, 7.498], [5.096, 6.984, 9.345], [4.294, 5.002, 6.576], [1.747, 5.822, 12.809], [3.507, 2.132, 11.409], [1.492, 8.937, 13.159], [9.667, 4.363, 5.981], [8.791, 8.791, 8.124], [2.076, 2.266, 12.106], [9.619, 6.216, 7.644], [8.195, 3.984, 6.601], [4.639, 6.136, 10.656], [8.882, 0.385, 5.029], [7.023, 5.058, 6.245], [10.432, 3.055, 9.772], [2.601, 3.229, 5.765], [3.212, 1.76, 17.992], [7.902, 2.75, 10.498], [2.325, 1.642, 5.866], [2.005, 6.708, 16.327], [7.65, 1.052, 5.875], [4.324, 1.258, 12.53], [9.894, 7.629, 8.38], [7.012, 2.008, 12.678], [5.708, 5.776, 6.833], [1.197, 8.036, 6.105], [0.942, 5.704, 11.413], [0.794, 8.129, 7.702], [0.125, 5.529, 6.55], [4.792, 9.274, 11.852], [8.999, 10.402, 8.13], [2.305, 1.253, 7.469], [7.383, 8.738, 11.944], [0.942, 1.291, 5.123], [7.701, 0.554, 7.427], [5.988, 5.991, 8.421], [3.509, 1.893, 8.375], [6.608, 0.338, 10.672], [5.928, 8.307, 9.769], [4.341, 10.207, 13.075], [0.524, 9.231, 5.252], [6.208, 9.285, 11.024], [6.969, 3.613, 13.245], [9.484, 7.155, 12.416], [8.339, 3.732, 8.198], [4.56, 4.942, 11.744], [3.242, 3.494, 8.385], [4.696, 9.592, 6.941], [5.389, 7.23, 6.171], [7.774, 2.646, 5.822], [4.857, 0.524, 6.24], [4.173, 8.086, 6.849], [8.978, 5.151, 10.486], [3.883, 7.493, 8.343], [3.593, 0.827, 5.256], [8.981, 3.704, 9.701], [0.244, 9.216, 14.202], [9.941, 6.308, 11.112], [1.544, 5.079, 7.21], [6.196, 0.616, 5.342], [9.076, 0.673, 11.941], [4.299, 3.488, 11.075], [10.084, 7.447, 9.952], [0.556, 6.672, 5.484], [9.211, 0.414, 9.591], [0.069, 2.065, 14.166], [10.387, 0.167, 5.609], [2.803, 8.039, 5.988], [2.924, 4.26, 6.98], [7.75, 1.354, 11.268], [10.269, 0.291, 7.22], [4.814, 3.353, 19.376], [8.276, 1.602, 19.954], [5.872, 5.093, 20.892], [2.367, 3.321, 20.019], [1.597, 6.839, 21.869], [2.378, 6.906, 19.964], [8.471, 4.138, 13.411], [1.315, 7.144, 18.071], [9.967, 3.941, 14.808], [5.038, 2.978, 17.246], [1.016, 3.453, 16.2], [8.275, 8.554, 19.894], [9.282, 1.591, 21.647], [9.591, 3.4, 18.041], [0.438, 1.489, 18.55], [5.87, 1.593, 20.899], [8.068, 3.34, 21.993], [2.927, 8.591, 21.83], [6.76, 6.845, 20.274], [5.322, 10.21, 14.349], [4.766, 7.213, 15.788], [1.597, 10.337, 21.872], [3.852, 8.606, 19.994], [6.76, 3.342, 20.274], [1.185, 3.394, 18.2], [8.066, 6.835, 21.989], [7.448, 6.732, 18.261], [3.302, 5.252, 12.74], [9.841, 7.118, 17.324], [0.978, 4.929, 13.921], [9.284, 5.091, 21.634], [3.098, 8.81, 18.004], [6.866, 1.197, 14.773], [2.923, 1.589, 21.82], [-0.154, 3.333, 20.93], [6.955, 2.865, 18.206], [6.76, 10.343, 20.277], [8.239, 4.986, 19.909], [0.477, 8.938, 18.52], [8.066, 10.337, 22.0], [-0.155, 6.838, 20.933], [-0.156, 10.337, 20.942], [5.87, 8.593, 20.901], [0.557, 5.086, 22.706], [3.849, 5.142, 19.972], [3.854, 1.567, 20.016], [9.174, 9.182, 12.626], [9.084, 5.347, 18.033], [3.627, 5.585, 16.242], [8.338, 10.218, 14.238], [9.282, 8.591, 21.642], [10.048, 0.419, 15.203], [2.925, 5.093, 21.818], [4.835, 6.878, 19.401], [0.518, 5.313, 18.669], [2.427, 10.415, 20.002], [9.544, 10.368, 17.043], [1.526, 0.463, 15.968], [8.653, 8.694, 17.862], [4.869, 10.325, 19.332], [0.557, 1.591, 22.716], [8.684, 1.626, 17.948], [6.344, 3.166, 14.674], [2.798, 9.874, 13.511], [8.514, 1.85, 15.822], [1.596, 3.338, 21.867], [0.556, 8.585, 22.714], [7.328, 10.359, 18.335], [1.608, 10.485, 17.972], [7.247, 8.54, 16.393], [5.508, 4.923, 16.966], [3.045, 4.906, 18.069], [5.652, 1.215, 16.384], [5.157, 9.399, 16.761], [6.859, 6.384, 15.877], [3.741, 3.613, 15.659], [8.766, 4.979, 16.056], [0.554, 1.147, 10.623], [2.325, 2.216, 14.618], [5.969, 4.727, 12.561], [1.95, 7.397, 13.188], [0.724, 9.476, 11.827]]}, "notes_on_the_results": {"known_limit": "Where our DFT code holds a lanthanide's 4f shell in the core, it uses pslibrary's PAW files with an added f projector. That projector was set by agreement with VASP, so a repeat in VASP isn't wholly independent. "}, "run_times": ["melt and quench of 2 cells with the learned potential PET-MAD, 64 runs (154 atoms): 2,827 to 5,290 s each on 4 vCPUs (AMD EPYC).", "r²SCAN relaxation in our DFT code, 128 runs (154 atoms): 116 to 854 s each on 16 vCPUs (AMD EPYC, Intel Xeon).", "HSE06 single point in our DFT code, 4 runs (154 atoms): 492 to 603 s each on 16 vCPUs (AMD EPYC)."]}